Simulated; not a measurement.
{"formula": "Bi4Ge3O12", "space_group": "I-43d", "property": "a calculation that gave no result", "of": "a U for most anions' p and metals' d shells, and the gap", "method": {"name": "ACBN0, starting from the crystal as relaxed in r²SCAN", "program": "Octopus 16.4", "in_general": "ACBN0 gives most anions' p shells and most metals' filled or filling d shells a U, from their Hartree–Fock energy, self-consistently in PBEsol without spin–orbit coupling. Its orbitals aren't orthogonalised, which can change gaps by 1 eV. A magnet starts from its ground state's order, and its orbitals' states aren't searched. On 67 crystals, four magnetic, our tests missed measured gaps by 0.5 eV on average, and by up to 2.4. Our own scripts read the gaps from them."}, "notes": ["Its times may leave out other runs that it had begun."], "structure": {"cell": {"a": 10.543}, "sites": [["Bi", "16c", 0.0865, 0.0865, 0.0865], ["Ge", "12a", 0.375, 0, 0.25], ["O", "48e", 0.0383, 0.1238, 0.6804]], "relaxed_in": "r²SCAN", "starting_structure": "a measured one from the Crystallography Open Database"}, "notes_on_the_results": {"notes": ["The calculation was stopped at our limit on time or memory, which doesn't show that ACBN0 fails here."]}, "run_times": {"this_calculation": ["Octopus, PBEsol ACBN0 self-consistent DFT+U ground state, unfinished (38 atoms, 2×2×2 k-mesh, 54×54×54 real-space grid): 5.8 h on 32 vCPUs (Intel Xeon)."]}}